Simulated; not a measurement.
{"formula": "LiTa3O8", "space_group": "C2/c", "property": "electronic permittivity and Born charges", "method": {"name": "HSE06 perturbation theory, with the ions held, on the structure from r²SCAN", "program": "dft", "known_error": "In our tests of HSE06 on 19 crystals without moments, the electronic permittivity was typically 2% from the measured one, and at worst 35% too low."}, "notes": ["The indices and the reflectance, at normal incidence, hold well below the gap and above the vibrations, and the polarisability is by Clausius and Mossotti's relation. A single permittivity is a mean over directions, and the single index and the reflectance follow from the mean electronic permittivity. The principal indices are listed lowest first, and the birefringence is their spread.", "Tensors have x along a and y in the plane of a and b, and a Born tensor is that of the atom at its site's listed position, with a row for each direction of the field. An element's sites are numbered in the structure's order.", "The structure's stability wasn't tested in HSE06.", "The values leave out spin–orbit coupling.", "The remaining notes are on the crystal's structure and ground state.", "In a wide-gap oxide of Ti, V, Nb, Ta, Mo or W, the gap in r²SCAN is typically 0 to 15% below the measured edge of absorption, by our tests."], "caution": "The crystal's structure or ground state is in some doubt; see the notes after the results.", "structure": {"cell": {"a": 9.429, "b": 11.564, "c": 5.044, "beta": 90.94}, "sites": [["Li", "4e", 0, 0.1572, 0.25], ["Ta", "4e", 0, 0.6692, 0.25], ["Ta", "8f", 0.2406, 0.0868, 0.7463], ["O", "8f", 0.1167, 0.197, 0.6048], ["O", "8f", 0.1165, 0.3219, 0.0754], ["O", "8f", 0.1325, 0.4366, 0.5818], ["O", "8f", 0.1461, 0.0491, 0.064]], "relaxed_in": "r²SCAN", "starting_structure": "a calculated one from the Materials Project"}, "values": {"electronic_permittivity": 4.42, "refractive_index": 2.1, "principal_refractive_indices": [2.06, 2.073, 2.17], "birefringence": 0.109, "reflectance_below_the_gap": 0.126, "electronic_polarisability_Å3_per_formula_unit": 17.5, "electronic_permittivity_tensor": [[4.39, 0, 0.22], [0, 4.3, 0], [0.22, 0, 4.56]], "born_charges_e": [{"site": "Li", "mean": 1.32, "tensor": [[1.43, 0, 0], [0, 1.21, 0], [-0.03, 0, 1.31]]}, {"site": "Ta1", "mean": 7.39, "tensor": [[8.2, 0, 0.18], [0, 6.99, 0], [0.56, 0, 6.97]]}, {"site": "Ta2", "mean": 6.28, "tensor": [[5.66, -0.66, 0.6], [0.2, 6.15, -1.12], [0.48, 1.09, 7.03]]}, {"site": "O1", "mean": -2.78, "tensor": [[-3.1, 2.33, -0.32], [1.97, -3.62, 0.28], [-0.35, 0.18, -1.61]]}, {"site": "O2", "mean": -2.71, "tensor": [[-2.93, -0.62, -1.87], [-0.9, -1.83, -0.66], [-1.94, -0.61, -3.35]]}, {"site": "O3", "mean": -2.71, "tensor": [[-2.75, -1.12, 1.11], [-1.27, -2.49, 0.35], [1.2, 0.23, -2.89]]}, {"site": "O4", "mean": -2.44, "tensor": [[-1.69, 0.26, 0.38], [0.17, -2.31, 1.21], [0.34, 1.4, -3.32]]}]}, "ground_state": {"method": "r²SCAN", "program": "dft", "energy_above_hull_meV_per_atom": 0, "magnetic_order": "none"}, "notes_on_the_results": {"notes": ["The field's k-mesh was a little too coarse. So the response is corrected by two thirds of the change that r²SCAN shows from that mesh to a converged one, since HSE06's electronic permittivity changed by about that share in our tests. Uncorrected, its mean is 4.38.", "The remaining notes are on the crystal's structure and ground state.", "Learned potentials relaxed some other structures of this formula and put them higher, and DFT didn't calculate them, so one may still be lower."]}, "run_times": {"this_property": ["HSE06 single point (24 atoms, 12 k-points): 23 s on 16 vCPUs (AMD EPYC).", "HSE06 DFPT permittivity and Born charges with their ground state (24 atoms, 12 k-points): 5.9 min on 16 vCPUs (Intel Xeon).", "r²SCAN DFPT permittivity and Born charges with their ground state, 2 runs (24 atoms): 28 s (12 k-points) and 3.0 min (36 k-points, 288-point k-mesh for the field's response in a reduced basis) on 16 vCPUs (AMD EPYC).", "Together these used 2.6 vCPU-hours."]}}